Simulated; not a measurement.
{"formula": "Na2HPO4·H2O", "space_group": "P-1", "property": "elastic stiffness", "method": {"name": "r²SCAN, from the stresses under strains of about 1% with the atoms relaxed, at 0 K", "program": "dft", "known_error": "In our tests of r²SCAN on semiconductors and insulators without moments, the bulk modulus was typically 6% from the measured one (167 crystals), and the shear modulus 4%, mostly too high (57)."}, "notes": ["The constants are the independent ones, in Voigt's notation, with x along a and y in the plane of a and b.", "The first three moduli are a polycrystal's, as Hill's means of Reuss's and Voigt's bounds, and they give the sound speeds and the Debye temperature. The hydrostatic bulk modulus is a single crystal's, in the limit of zero pressure. The minimum conductivity is Cahill's estimate of what vibrations alone would carry in the same solid fully disordered, at high temperature, and isn't the crystal's.", "An elastically stable crystal can still have unstable vibrations.", "The remaining notes are on the crystal's structure and ground state.", "The gap in r²SCAN is typically 20 to 30% too narrow, by our tests."], "values": {"bulk_modulus_GPa": 44.2, "shear_modulus_GPa": 22.4, "young_modulus_GPa": 57.5, "poisson_ratio": 0.28, "elastically_stable": true, "elastic_constants_GPa": {"C11": 67.1, "C12": 30.0, "C13": 30.7, "C22": 85.2, "C23": 23.5, "C33": 86.2, "C44": 18.1, "C55": 21.5, "C66": 25.0, "C14": -3.1, "C15": 1.0, "C16": -6.4, "C24": 3.6, "C25": 1.1, "C26": -7.5, "C34": 5.8, "C35": -2.3, "C36": -4.1, "C45": -0.7, "C46": 1.2, "C56": 0.5}, "density_g_per_cm3": 2.42, "hydrostatic_bulk_modulus_GPa": 43.2, "bulk_modulus_bounds_GPa": [43.2, 45.2], "shear_modulus_bounds_GPa": [21.6, 23.2], "universal_anisotropy_index": 0.42, "bulk_over_shear_modulus": 1.98, "young_moduli_along_x_y_z_GPa": [48.0, 68.5, 68.0], "linear_compressibilities_along_x_y_z_per_TPa": [8.93, 7.32, 6.86], "longitudinal_sound_speed_km_per_s": 5.53, "transverse_sound_speed_km_per_s": 3.04, "mean_sound_speed_km_per_s": 3.39, "debye_temperature_K": 469, "minimum_lattice_thermal_conductivity_W_per_m_K": 1.4}, "structure": {"cell": {"a": 5.547, "b": 5.689, "c": 7.894, "alpha": 103.38, "beta": 107.89, "gamma": 102.33}, "sites": [["Na", "2i", 0.0166, 0.1647, 0.2147], ["Na", "2i", 0.2329, 0.7771, 0.4301], ["H", "2i", 0.2505, 0.3623, 0.9437], ["H", "2i", 0.3007, 0.7829, 0.1156], ["H", "2i", 0.4454, 0.0719, 0.1589], ["P", "2i", 0.3695, 0.4151, 0.7057], ["O", "2i", 0.2048, 0.2682, 0.8084], ["O", "2i", 0.2715, 0.9414, 0.0992], ["O", "2i", 0.2707, 0.6413, 0.6883], ["O", "2i", 0.3038, 0.2142, 0.5203], ["O", "2i", 0.3323, 0.5058, 0.1715]], "relaxed_in": "r²SCAN", "starting_structure": "a calculated one from the Materials Project"}, "ground_state": {"method": "r²SCAN", "program": "dft", "energy_above_hull_meV_per_atom": 0, "magnetic_order": "none"}, "run_times": {"this_property": ["r²SCAN relaxation in a fixed cell for the elastic constants, 13 runs (22 atoms, 84 k-points): from 18 s to 24 s (both of those: 7 steps) on 16 vCPUs (AMD EPYC), summing to 4.3 min."]}}